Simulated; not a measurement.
{"title": "On β-Si₃N₄(0001) with 6.0 F and 6.0 NH per nm², one Si atom takes 1 OH in exchange for the surface's halide", "sort": "ligand exchange", "process": "A model of a step in thermal atomic layer etching. Materials and reagents are varied systematically, so this pair needn't be a known or workable etch.", "surface": "β-Si₃N₄(0001) with 6.0 F and 6.0 NH per nm². The reacting atom is one of the top Si atoms, chosen for its bonds to F. It starts with 3 N and 1 F as neighbours, of which 1 F is terminal.", "notation": "Each energy is that of its equation's right side less the left, so it's negative where energy is released. What isn't in square brackets is a gas.", "series": [{"series": "On fluorides and fluorinated surfaces, a metal atom takes 1 OH in exchange for the surface's halide", "what_changes": "the surface", "here": "β-Si₃N₄(0001) with 6.0 F and 6.0 NH per nm²"}, {"series": "On β-Si₃N₄(0001) with 6.0 F and 6.0 NH per nm², one Si atom takes 1 of an anionic ligand in exchange for the surface's halide", "what_changes": "the ligand", "here": "OH"}], "method": {"slab": "The slab was cut from the bulk crystal, with five atomic planes. Its lowest layers are held at the bulk's places, and their cut bonds are capped with H. Its top was annealed with the learned potential PET-MAD-S 1.6, and r²SCAN+rVV10 then chose among several forms. For this record DFT relaxed all but the 60 held atoms of the slab's 141 (Si₄₅N₆₀H₂₇F₉), in a periodic cell of 13.16 by 13.16 Å at 120° (1.50 nm²) that is 27.5 Å high.", "dft": "Plane-wave PAW DFT in our DFT code, with a cutoff of 570 eV (around which the plane waves fade out), the Γ point alone, Gaussian smearing of 0.02 eV and a dipole correction. Each gas is one molecule in a box, at the same cutoff. Structures were converged on r²SCAN+rVV10's own forces, to 0.03 eV/Å unless a doubt says otherwise, by our optimiser, in which a learned potential only chooses the next point. Each energy is then a single point with a search for lower electronic states, magnetic ones included. The values in HSE06-D3(BJ), rev-vdW-DF2, RPBE and ωB97M-V are such single points on r²SCAN+rVV10's structures, and not those methods' own minima or saddles. RPBE has no dispersion term, so can put a state that dispersion binds, as it does a large adsorbed molecule, far too high.", "search": "Each changed surface was searched with the potential PET-MAD-S 1.6, learned from r²SCAN without spin, with D3(BJ) added, in 144 relaxations from random starts, short hot dynamics, ligands placed anew and hops of anions. Only forms in which every ligand is whole and bonded to the reacting atom, and no other metal atom has moved by over 1.6 Å, were counted. None was counted in which a bridge between two other Si has opened. Molecules' shapes and spins were searched with the learned potential OrbMol-v2. DFT relaxed the lowest one or few of each, and its own lowest is given. A lower form may exist."}, "known_errors": ["This sort missed our check against the temperatures at which chlorosilanes and TiCl₄ begin to etch fluoride powders, which tests only an order. Over 17 cases, the energy of an atom's whole removal from one flat face in r²SCAN+rVV10 put 28 of 38 like pairs (74%) in the measured order, where the mark was 75% and chance gives 50%. Those cases rest on seven slabs, and no other ligand or sort of surface was tested.", "A search with twice the effort and another seed led DFT to a form of one of the changed surfaces over 0.1 eV lower in 11 of 46 repeated cases (by up to 1.33 eV). Those repeats were made without any deeper search. On halides, slabs with 1.5 to 2.1 times the atoms changed 12 cases' energies by 0.076 eV on average (2.1% of their mean size), and by at most 0.22. VASP, on the same structures and where it found the same total moments, changed 26 cases' energies by 0.035 eV on average (1.3% of their mean size), and by at most 0.18. A finer k-mesh changed 24 cases' energies by 0.007 eV on average (0.2% of their mean size), and by at most 0.08.", "With two or more ligands on the atom, one search alone can miss a far lower form. ", "Molecules and crystals passed our check of the changes between like cases, against measured or tabulated enthalpies, which include the vibrations that these energies lack. r²SCAN+rVV10's mean errors, with their shares of the enthalpies' mean size, were 0.17 eV (5%) for 19 sublimations of halides, 0.10 eV (9%) for 13 gaseous dimers and adducts, 0.31 eV (33%) for 9 gas reactions that each exchange two to four F for Cl (half of it from InF₃ alone) and 0.33 eV (35%) for 4 reactions that form gaseous acetylacetonates. In the first two groups its values mostly lie above the enthalpies. On r²SCAN+rVV10's structures the four shares were 4, 8, 50 and 52% in HSE06-D3(BJ); 11, 10, 39 and 46% in rev-vdW-DF2; 43, 42, 41 and 53% in RPBE; 4, 5, 35 and 24% in ωB97M-V.", "Energies are electronic ones, extrapolated to no smearing, with no zero-point, thermal or entropy terms and no spin–orbit coupling. They hold for this slab and coverage, and the slab's size wasn't varied for this case.", "These are differences between minima. No barrier was calculated, nor any decomposition of the ligands, and each gas is the one written molecule, though some would condense or form larger ones."], "values": [{"quantity": "energy to take up the last ligand from its acid", "definition": "[the starting surface] + H₂O → [the surface with 1 OH on its Si atom and 1 F fewer] + HF", "eV": {"r²SCAN+rVV10": 0.42, "HSE06-D3(BJ)": 0.37, "rev-vdW-DF2": 0.39, "RPBE": 0.49, "ωB97M-V": 0.4}, "agreement": "The 4 methods with dispersion agree on the sign, and span 0.05 eV, or 12% of r²SCAN+rVV10's value. RPBE, without dispersion, has the same sign as r²SCAN+rVV10."}], "states": {"about": "All of these are r²SCAN+rVV10's, unless a key names another method. An atom's number is its place in the cell, and a bonded neighbour is any atom within about 1.3 times the sum of the covalent radii. A slab's gap and edges are those of the whole thin slab at its k-points, surface states and underside included, so they aren't the material's own. The dipole is the whole cell's, and is positive where its positive end is on top. Numbers differ from state to state. Positions are those of the reacting atom, its ligands and their bonded neighbours, or of the atoms around a vacancy, with the vacuum along +z.", "each": [{"state": "the starting surface", "formula": "Si₄₅N₆₀H₂₇F₉", "bonded_neighbours_Å": {"Si85": "F133 1.59, N99 1.69, N94 1.71, N79 1.72"}, "bonds_that_tie_it_to_the_surface_Å": {"Si85": [1.69, 1.71, 1.72]}, "bader_charges_e": {"Si85": 3.27}, "gap_eV": {"r²SCAN+rVV10": 4.66, "HSE06-D3(BJ)": 5.05}, "band_edges_from_the_vacuum_eV": {"r²SCAN+rVV10": {"highest_filled": -6.26, "lowest_empty": -1.6}, "HSE06-D3(BJ)": {"highest_filled": -6.92, "lowest_empty": -1.87}}, "dipole_e_Å": -0.94, "positions_Å": "N79 2.00 1.40 11.54; Si85 1.55 2.22 12.98; N94 2.19 3.80 13.13; N99 -0.14 2.35 12.94; F133 2.05 1.40 14.25"}, {"state": "the surface with 1 OH on its Si atom and 1 F fewer", "formula": "Si₄₅N₆₀H₂₈OF₈", "other_starts_relaxed_by_dft_lie_higher_by_eV": [0.07, 0.44], "bonded_neighbours_Å": {"Si85": "O141 1.63, N99 1.70, N94 1.72, N79 1.74"}, "bonds_that_tie_it_to_the_surface_Å": {"Si85": [1.7, 1.72, 1.74]}, "ligands'_bonds_to_metal_atoms_Å": ["OH: O141–Si85 1.63"], "rise_from_its_starting_place_Å": 0.04, "bader_charges_e": {"Si85": 3.25, "O141": -1.45, "sum over the ligands": -0.85}, "gap_eV": {"r²SCAN+rVV10": 4.67, "HSE06-D3(BJ)": 5.05}, "band_edges_from_the_vacuum_eV": {"r²SCAN+rVV10": {"highest_filled": -6.27, "lowest_empty": -1.61}, "HSE06-D3(BJ)": {"highest_filled": -6.93, "lowest_empty": -1.88}}, "dipole_e_Å": -0.94, "positions_Å": "N79 1.98 1.39 11.54; Si85 1.54 2.20 13.02; N94 2.20 3.79 13.13; N99 -0.15 2.37 12.94; O141 2.03 1.41 14.36; H142 1.69 0.51 14.40"}, {"state": "H₂O", "formula": "H₂O", "bonded_neighbours_Å": {"H1": "O2 0.96"}, "bader_charges_e": {"H1": 0.57, "O2": -1.14}}, {"state": "HF", "formula": "HF", "bonded_neighbours_Å": {"H1": "F2 0.92"}, "bader_charges_e": {"H1": 0.72, "F2": -0.72}}]}, "notes_on_the_results": {"doubts": ["The crystal's own narrow channels run straight through the slab, to its held back. Its lowest empty level lies at its back."]}, "run_times": ["r²SCAN+rVV10 relaxation in our DFT code, with the learned potential PET-MAD choosing the steps, 4 runs (141 to 142 atoms): 41 to 78 s each on 16 vCPUs (AMD EPYC).", "r²SCAN+rVV10 single point in our DFT code, with a search for lower electronic states, 4 runs (141 to 142 atoms): 74 to 159 s each on 16 vCPUs (AMD EPYC, AMD EPYC 9755, Intel Xeon 6975P-C).", "search for low forms with the learned potential PET-MAD and D3(BJ) (141 atoms): 2,377 s on 32 vCPUs (Intel Xeon).", "rev-vdW-DF2 single point in our DFT code, with a search for lower electronic states, 2 runs (141 to 142 atoms): 42 to 119 s each on 16 vCPUs (AMD EPYC, AMD EPYC 9755).", "RPBE single point in our DFT code, with a search for lower electronic states, 2 runs (141 to 142 atoms): 34 to 41 s each on 16 vCPUs (AMD EPYC, Intel Xeon 6975P-C).", "HSE06-D3(BJ) single point in our DFT code, with a search for lower electronic states (141 atoms): 18 s on one H200.", "ωB97M-V single point in our DFT code, with a search for lower electronic states (141 atoms): 32 s on one H200.", "search for low forms with the learned potential PET-MAD and D3(BJ) (142 atoms): 1,419 s on 16 vCPUs (Intel Xeon).", "HSE06-D3(BJ) single point in our DFT code, with a search for lower electronic states (142 atoms): 336 s on 16 vCPUs (AMD EPYC 9755).", "ωB97M-V single point in our DFT code, with a search for lower electronic states (142 atoms): 1,081 s on 16 vCPUs (AMD EPYC 9755).", "search for a molecule's low forms with the learned potential OrbMol-v2, 2 runs (2 to 3 atoms): 8 to 16 s each on 8 vCPUs (AMD EPYC).", "r²SCAN+rVV10 relaxation of a molecule in our DFT code, with the learned potential OrbMol-v2 choosing the steps, 2 runs (2 to 3 atoms): 12 to 14 s each on 16 vCPUs (AMD EPYC).", "r²SCAN+rVV10 single point of a molecule in our DFT code, with a search for lower electronic states, 2 runs (2 to 3 atoms): 32 s each on 8 vCPUs (AMD EPYC).", "rev-vdW-DF2 single point of a molecule in our DFT code, with a search for lower electronic states, 2 runs (2 to 3 atoms): 18 s each on 8 vCPUs (AMD EPYC).", "RPBE single point of a molecule in our DFT code, with a search for lower electronic states, 2 runs (2 to 3 atoms): 9 to 11 s each on 8 vCPUs (AMD EPYC).", "HSE06-D3(BJ) single point of a molecule in our DFT code, with a search for lower electronic states, 2 runs (2 to 3 atoms): 19 to 20 s each on 8 vCPUs (AMD EPYC).", "ωB97M-V single point of a molecule in our DFT code, with a search for lower electronic states, 2 runs (2 to 3 atoms): 66 s each on 8 vCPUs (AMD EPYC)."]}